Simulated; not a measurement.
{"formula": "CsLi2LaI6", "space_group": "R-3", "property": "electric field gradients and quadrupole couplings", "method": {"name": "r²SCAN+rVV10", "program": "dft", "known_error": "In our tests on 74 crystals, 83 quadrupole couplings of various elements lay typically 10% from the measured ones, and within 25% four times in five, though small ones can be far off."}, "notes": ["The gradients are for atoms at rest. Vzz is the tensor's principal value of largest size. A coupling is the size of eQVzz/h, for the isotope's tabulated quadrupole moment Q (Stone, IAEA, INDC(NDS)-0833, 2021).", "Spin–orbit coupling is left out, which can move the gradients at and beside I. In our tests it moved some heavy elements' by next to nothing, and Bi's in Bi₂Se₃ by over half.", "The remaining notes are on the crystal's structure and ground state.", "The gap of a halide in r²SCAN+rVV10 is typically 25 to 35% too narrow, by our tests.", "With spin–orbit coupling a gap in r²SCAN+rVV10 is usually too narrow, so it needn't be nearer the real one than the gap without."], "structure": {"cell": {"a": 7.612, "c": 27.587}, "sites": [["Cs", "3a", 0, 0, 0], ["Li", "6c", 0, 0, 0.1673], ["La", "3b", 0, 0, 0.5], ["I", "18f", 0.0052, 0.3492, 0.4369]], "relaxed_in": "r²SCAN+rVV10", "starting_structure": "a calculated one from the Alexandria database"}, "values": {"sites": {"Cs": {"Vzz_1e21_V_per_m2": -5.58, "asymmetry": 0.0, "isotope": "133Cs", "quadrupole_coupling_size_MHz": 0.463, "highest_NQR_line_MHz": 0.099}, "Li": {"Vzz_1e21_V_per_m2": 0.0}, "La": {"Vzz_1e21_V_per_m2": 1.83, "asymmetry": 0.0, "isotope": "139La", "quadrupole_coupling_size_MHz": 9.13, "highest_NQR_line_MHz": 1.96}, "I": {"Vzz_1e21_V_per_m2": 4.78, "asymmetry": 0.2, "Vzz_axis": "at 74° to its shortest bond (to Li)", "isotope": "127I", "quadrupole_coupling_size_MHz": 79.5, "highest_NQR_line_MHz": 23.7}}}, "ground_state": {"method": "r²SCAN+rVV10", "program": "dft", "energy_above_hull_meV_per_atom": 50, "magnetic_order": "none"}, "notes_on_the_results": {"notes": ["By Löwdin's projections, I's p orbital along the axis of Vzz holds 1.75 electrons, and the two across it 1.85 each on average. These counts move charge from anions to cations, so they compare only between sites with like neighbours, and to about 0.03 electron. In our tests an imbalance of under 0.2 electron followed the gradient poorly.", "At Li, Vzz is under 0.005 in size, and is counted as zero."]}, "run_times": {"this_property": ["r²SCAN+rVV10 single point with electric field gradients (10 atoms, 100 k-points): 41 s on 4 vCPUs (Intel Xeon).", "r²SCAN+rVV10 single point (10 atoms, 100 k-points): 69 s on 4 vCPUs (Intel Xeon).", "Together these used 7.3 vCPU-minutes."]}}